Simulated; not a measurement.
{"formula": "TlCaInSe3", "space_group": "Cmcm", "property": "relaxed structure and formation energy", "method": {"name": "r²SCAN+rVV10", "program": "our DFT code"}, "notes": ["A learned potential took the relaxation's first steps, and DFT finished it. No distortion of lower symmetry was looked for, except any that an order of spins or orbitals brings, so the crystal may be unstable against one.", "The values with spin–orbit coupling rest on a further run, with no atom moved. All the others leave it out. In our tests on six compounds, our DFT code and VASP differed by 0.01 eV per atom on average in the coupling's effect on the formation energy.", "The hull is built from a list of measured and predicted phases of these elements, in the same method. Most of those were relaxed by a learned potential and then loosely by DFT, which in a few left the potential's cell as it was.", "Without spin–orbit coupling, which lowers free atoms of Tl, Pb, Bi and Po, the cohesive energy is too high.", "A label such as Se1 counts that element's sites, in the structure's order.", "The formation energy is relative to hcp Tl, fcc Ca, fcc In and trigonal Se.", "Our list of phases has no other structure of this formula, so none was compared.", "The gap in r²SCAN+rVV10 is typically 20 to 30% too narrow, by our tests."], "values": {"formation_energy_eV_per_atom": -1.149, "energy_above_hull_meV_per_atom": 74, "cohesive_energy_eV_per_atom": 3.7, "band_gap_eV": 1.63, "gap_is_direct": false, "least_direct_gap_eV": 1.65, "density_g_per_cm3": 5.68, "volume_Å3_per_atom": 29.05, "magnetic_order": "none", "formation_energy_with_spin_orbit_eV_per_atom": -1.123, "band_gap_with_spin_orbit_eV": 1.56, "least_direct_gap_with_spin_orbit_eV": 1.57, "dimensions_of_bonding": 3, "is_polar": false, "nearest_neighbours_Å": {"In–Se": 2.54, "Ca–Se": 2.97, "Tl–Se": 3.34}, "neighbours": {"Tl": "8 Se (2 at 3.34, 4 at 3.43 and 2 at 3.93 Å) and 2 In at 3.69 Å [1 more Se at 4.65 Å]", "Ca": "6 Se (4 at 2.97 and 2 at 3.03 Å) [CaSe₆ octahedron]", "In": "4 Se (2 at 2.54 and 2 at 2.67 Å), 4 Ca at 3.59 Å and 2 Tl at 3.69 Å [InSe₄ tetrahedron, angles 105 to 115°]", "Se1": "2 In at 2.67 Å (105° apart), 2 Ca at 3.03 Å and 2 Tl at 3.34 Å", "Se2": "1 In at 2.54 Å, 2 Ca at 2.97 Å and 3 Tl (2 at 3.43 and 1 at 3.93 Å)"}, "lowest_mixture_of_other_formulas": [{"formula": "TlInSe2", "space_group": "I4/mcm", "share_of_atoms": 0.667, "formation_energy_eV_per_atom": -0.666, "structure_is_from": "the Materials Project"}, {"formula": "CaSe", "space_group": "Fm-3m", "share_of_atoms": 0.333, "formation_energy_eV_per_atom": -2.337, "structure_is_from": "the Materials Project"}], "energy_above_that_mixture_meV_per_atom": 74}, "structure": {"cell": {"a": 4.229, "b": 14.478, "c": 11.388}, "sites": [["Tl", "4c", 0, 0.2491, 0.25], ["Ca", "4a", 0, 0, 0], ["In", "4c", 0, 0.5405, 0.25], ["Se", "4c", 0, 0.928, 0.25], ["Se", "8f", 0, 0.3647, 0.5626]], "relaxed_in": "r²SCAN+rVV10", "before_relaxation": {"source": "a calculated one from the Alexandria database", "space_group": "Cmcm", "cell": {"a": 4.26, "b": 15.118, "c": 11.693}, "sites": [["Tl", "4c", 0, 0.2384, 0.25], ["Ca", "4a", 0, 0, 0], ["In", "4c", 0, 0.5311, 0.25], ["Se", "4c", 0, 0.9229, 0.25], ["Se", "8f", 0, 0.3728, 0.5687]]}}, "notes_on_the_results": {"notes": ["Through its 8 Se, Tl shares faces with 2 Tl, edges with 4 Tl, 6 Ca and 3 In, and corners with 4 Ca and 4 In. Through its 6 Se, Ca shares edges with 6 Tl, 2 Ca and 4 In, and corners with 4 Tl and 2 Ca (Ca–Se–Ca 140°). Through its 4 Se, In shares edges with 3 Tl and 4 Ca, and corners with 4 Tl and 2 In (In–Se–In 105°).", "No moments survive from a start with parallel spins.", "The band gap is indirect, from a point near k = (0, 0.63, 0) to a point near k = (0, 0.44, 0). At their nearest, the two edges' k-points lie 0.08 Å⁻¹ apart. The least direct gap lies at a point near k = (0, 0.56, 0). Here k is in the reciprocal axes of the conventional cell."], "on_the_method": {"known_error": "On compounds with a large volume per atom in our tests, it missed measured formation enthalpies by 0.06 eV per atom and volumes by 1.7% on average. Its competing phases and elements may have used any of our builds. Put on one zero, their energies agreed within 0.13 meV per atom in nine of ten, but about one magnetic run in fifty ended in another state."}}, "run_times": {"relaxation_and_ground_state": ["Our DFT code, r²SCAN+rVV10 single point, 2 runs (12 atoms, 24 k-points): 4 s and 8 s (spin-polarised) on 4 vCPUs (AMD EPYC).", "Our DFT code, r²SCAN+rVV10 relaxation (12 atoms, 24 k-points, 9 steps): 20 s on 4 vCPUs (AMD EPYC).", "Our DFT code, r²SCAN+rVV10 relaxation (12 atoms, 108 k-points, 2 steps): 5 s on 16 vCPUs (AMD EPYC).", "Our DFT code, r²SCAN+rVV10 single point with band energies (12 atoms, 24 k-points, bands at 57 k-points): 9 s on 16 vCPUs (AMD EPYC).", "Our DFT code, r²SCAN+rVV10 single point with band energies (12 atoms, 24 k-points, bands at 17 k-points): 7 s on 4 vCPUs (AMD EPYC).", "Our DFT code, r²SCAN+rVV10+SOC single point with band energies (12 atoms, 24 k-points, bands at 13 k-points): 9 s on 16 vCPUs (AMD EPYC).", "Together these used 8.7 vCPU-minutes."]}}